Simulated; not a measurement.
{"formula": "ZnBeGe2N4", "space_group": "I-4", "property": "Bader charges", "method": {"name": "r²SCAN, with Bader's analysis of the density", "program": "our DFT code", "known_error": "In our tests on over 100 crystals, our DFT code's and VASP's mean charges of an element differed by 0.01 e in the median, and by about 0.3 e at most, in perchlorates, where our DFT code's match a calculation with all the electrons."}, "notes": ["A Bader charge is not an oxidation state: in a salt it's usually smaller, and in an alloy it also counts how the atoms share the space.", "Our own script averages the atoms' charges, and gives any maximum of the density on a bond between two like atoms of a non-metal or metalloid to those atoms.", "The remaining notes are on the crystal's structure and ground state.", "The gap in r²SCAN is typically 20 to 30% too narrow, by our tests."], "values": {"mean_charges_e": {"Zn": 1.1, "Be": 1.73, "Ge": 2.05, "N": -1.74}, "mean_basin_volumes_Å3": {"Zn": 10.0, "Be": 1.6, "Ge": 8.5, "N": 13.3}}, "structure": {"cell": {"a": 4.352, "c": 8.648}, "sites": [["Zn", "2a", 0, 0, 0], ["Be", "2c", 0, 0.5, 0.25], ["Ge", "2b", 0, 0, 0.5], ["Ge", "2d", 0, 0.5, 0.75], ["N", "8g", 0.2286, 0.2429, 0.3658]], "relaxed_in": "r²SCAN", "starting_structure": "a calculated one from the Open Quantum Materials Database"}, "ground_state": {"method": "r²SCAN", "program": "our DFT code", "energy_above_hull_meV_per_atom": 38, "magnetic_order": "none"}, "run_times": {"this_property": ["Our DFT code, r²SCAN single point with Bader charges (8 atoms, 432 k-points): 11 s on 4 vCPUs (Intel Xeon)."]}}